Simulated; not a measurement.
{"series": "Si in the voids of amorphous equal alloys of Ta", "what_changes": "the other metal", "about": "These values are gathered from the members' own records, and the series may have further members that aren't given here. A pair of members is compared in the methods that have both. The methods disagree on it if two put it in opposite orders, each by more than any stated margin, and it's otherwise too close to tell if one is within that margin. Signs are counted likewise. A percentage is null where the mean size is within the margin. Agreement between methods doesn't show that they're right.", "quantities": [{"quantity": "the mean solution energy of an extra atom that was put into a void, against its element, in eV", "methods_and_checks": ["Plane-wave PAW DFT, on paths that a learned potential proposed, in cells of 100 to 120 atoms that learned potentials quenched. The other methods are single points on them, and PBEsol's and RPBE's are scaled to their own volumes. This missed its check. In 16 scored cases in glasses of metals alone, the main method's mean barrier was on average 48% from the measured activation energy of diffusion (Hahn et al., 1987; Dörner and Mehrer, 1991; Sharma et al., 1994; Faupel et al., 2003; Rigoni et al., 2024), and too low in all, where our mark was 20%. So these single hops' barriers and rates shouldn't be taken for those of long-range diffusion. Changes between guests in one glass were off by a mean of 0.18 eV, or 65% of their measured size, and 8 of the 8 over 0.3 eV had the right sign. Ag's mean barrier in CuZr was 32% over a doubtful measurement that we had set aside beforehand. No solution energy was checked. Sites differ, so in nitrides and carbides a case's mean solution energy has a standard error of about 0.24 eV (34% of its typical size), and its mean barrier one of 0.23 eV (18%). In other hosts those are 0.16 eV (26%) and 0.18 eV (16%)."], "members": [{"member": "amorphous Co₅₀Ta₅₀"}, {"member": "amorphous Ni₅₀Ta₅₀", "note": "In 2 of 6 places it took a host atom's site. Its record has doubts on 2 of 6 places.", "r²SCAN": -0.68, "PBEsol": -0.83, "RPBE": -0.64}, {"member": "amorphous Cu₅₀Ta₅₀", "note": "In 1 of 6 places it took a host atom's site. Its record has doubts on 2 of 6 places.", "r²SCAN": -0.7, "PBEsol": -0.8, "RPBE": -0.6}]}, {"quantity": "the mean barrier of the lowest single hop that was found from where it came to rest, in eV", "methods_and_checks": ["Plane-wave PAW DFT, on paths that a learned potential proposed, in cells of 100 to 120 atoms that learned potentials quenched. The other methods are single points on them, and PBEsol's and RPBE's are scaled to their own volumes. This missed its check. In 16 scored cases in glasses of metals alone, the main method's mean barrier was on average 48% from the measured activation energy of diffusion (Hahn et al., 1987; Dörner and Mehrer, 1991; Sharma et al., 1994; Faupel et al., 2003; Rigoni et al., 2024), and too low in all, where our mark was 20%. So these single hops' barriers and rates shouldn't be taken for those of long-range diffusion. Changes between guests in one glass were off by a mean of 0.18 eV, or 65% of their measured size, and 8 of the 8 over 0.3 eV had the right sign. Ag's mean barrier in CuZr was 32% over a doubtful measurement that we had set aside beforehand. No solution energy was checked. Sites differ, so in nitrides and carbides a case's mean solution energy has a standard error of about 0.24 eV (34% of its typical size), and its mean barrier one of 0.23 eV (18%). In other hosts those are 0.16 eV (26%) and 0.18 eV (16%)."], "members": [{"member": "amorphous Co₅₀Ta₅₀"}, {"member": "amorphous Ni₅₀Ta₅₀", "note": "In 2 of 6 places it took a host atom's site. Its record has doubts on 2 of 6 places.", "r²SCAN": 1.13, "PBEsol": 1.13, "RPBE": 1.03}, {"member": "amorphous Cu₅₀Ta₅₀", "note": "In 1 of 6 places it took a host atom's site. Its record has doubts on 2 of 6 places.", "r²SCAN": 0.81, "PBEsol": 0.81, "RPBE": 0.77}]}, {"quantity": "the mean energy at that hop's top, against the guest's element, in eV", "methods_and_checks": ["Plane-wave PAW DFT, on paths that a learned potential proposed, in cells of 100 to 120 atoms that learned potentials quenched. The other methods are single points on them, and PBEsol's and RPBE's are scaled to their own volumes. This missed its check. In 16 scored cases in glasses of metals alone, the main method's mean barrier was on average 48% from the measured activation energy of diffusion (Hahn et al., 1987; Dörner and Mehrer, 1991; Sharma et al., 1994; Faupel et al., 2003; Rigoni et al., 2024), and too low in all, where our mark was 20%. So these single hops' barriers and rates shouldn't be taken for those of long-range diffusion. Changes between guests in one glass were off by a mean of 0.18 eV, or 65% of their measured size, and 8 of the 8 over 0.3 eV had the right sign. Ag's mean barrier in CuZr was 32% over a doubtful measurement that we had set aside beforehand. No solution energy was checked. Sites differ, so in nitrides and carbides a case's mean solution energy has a standard error of about 0.24 eV (34% of its typical size), and its mean barrier one of 0.23 eV (18%). In other hosts those are 0.16 eV (26%) and 0.18 eV (16%)."], "members": [{"member": "amorphous Co₅₀Ta₅₀"}, {"member": "amorphous Ni₅₀Ta₅₀", "note": "In 2 of 6 places it took a host atom's site. Its record has doubts on 2 of 6 places.", "r²SCAN": 0.45, "PBEsol": 0.3, "RPBE": 0.39}, {"member": "amorphous Cu₅₀Ta₅₀", "note": "In 1 of 6 places it took a host atom's site. Its record has doubts on 2 of 6 places.", "r²SCAN": 0.11, "PBEsol": 0.02, "RPBE": 0.17}]}]}